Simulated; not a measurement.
{"material": "amorphous SiO₂/largely crystalline HfO₂ with an oxide layer of 50% Sn and 50% Zr", "family": "dipole layers between amorphous silica and largely crystalline hafnia", "design": {"dopant": "Zr", "codopant": "Sn", "share": 50}, "added_cations_1e14_per_cm2": {"Sn": 3.63, "Zr": 3.63}, "method": "Learned potentials made this structure. NEP89 quenched the two films, and PET-MAD relaxed them, and then, with every mass set to 25 u, melted the middle of the stack at 5000 K, held it at 3200 K for 4.5 ps, cooled it to 1400 K in 9 ps and then to 100 K, and relaxed it. r²SCAN at 500 eV (PAW, Γ point, dipole correction) then relaxed it for up to 12 steps, towards 0.12 eV/Å. Atoms tagged 0 stayed where the potentials put them, and those tagged 2 moved as one body. The undoped stacks' and crystalline oxides' values were calculated beforehand in the DFT code, with the same PAW files. A threshold shift is the vacuum step of a blank, which is the same stack with a layer of HfO₂, less this stack's.", "check_against_measurements": "This method missed its check: for six elements, differences between mean shifts were 0.32 V off, where 0.25 was allowed and predicting no change gives 0.44. That supports a large change's direction, and not its size. The other quantities are unchecked. No measured shift was compared for Sn. No measured shift was compared for Zr.", "limits": "There is no silicon channel, gate metal or fixed charge, and the layer was put at the interface by hand. The potentials have no explicit long-range electrostatics. PET-MAD's energies favour large dipoles more than r²SCAN's do, so it probably exaggerates differences between layers. The slab's free faces can set its gap. The melt's height is fixed by an assumed volume for each oxide, which the added thickness mostly repeats.", "note": "This is one small glass. Its step scatters from glass to glass by 0.6 to 1.2 V, depending on the layer, so only the mean of many is a prediction. A state's shares are as the DFT code divides it among the atoms, and another division would give other shares.", "zero_of_the_shifts": "The blank only adds HfO₂ to HfO₂, which should shift nothing, yet its vacuum step lies 0.26 ± 0.05 V from that of the stack with no layer, for an unknown cause. So the zero of these shifts is unsure by about that much, and those from the blank were mostly more negative than the measured ones. This layer's mean shift is negative from the blank and positive from the stack with no layer, so the calculation doesn't show which way it moves a threshold.", "threshold_shift_of_all_cells_V": {"mean": -0.092, "standard_error": 0.066, "cells": 121, "mean_from_the_stack_with_no_layer": 0.193}, "r2SCAN": {"vacuum_step_hafnia_less_silica_eV": 0.668, "slab_gap_eV": 2.542, "highest_filled_state_shares": {"Si": 0.0, "O": 0.96, "Hf": 0.04, "Sn": 0.0, "Zr": 0.0}, "lowest_empty_state_shares": {"Si": 0.03, "O": 0.57, "Hf": 0.03, "Sn": 0.35, "Zr": 0.02}, "threshold_shift_V": -1.065, "largest_force_left_eV_per_angstrom": 0.507, "dopants": {"Sn": {"effective_coordination_number": 5.08, "oxygen_bond_angstrom": 2.038, "share_of_its_oxygens_on_Si": 0.33, "share_of_its_oxygens_on_Hf": 0.56}, "Zr": {"effective_coordination_number": 5.26, "oxygen_bond_angstrom": 2.086, "share_of_its_oxygens_on_Si": 0.45, "share_of_its_oxygens_on_Hf": 0.5}}, "Si_O_Si_bridges": 41, "oxygens_on_one_Si": 15, "O_O_bonds": 0}, "structure_from_the_learned_potentials": {"cell_angstrom": [10.5, 10.5, 30.0], "elements": "Si O O Si Si Si Si O O Si Si O Si O O O O O O Si O O Si O O O O Si O Si O Si O O O O O O Si O O O Si O Si O Si Si O Si O Si Si O O Si O O O O O O O Si O Si O O O O O O O O O O Hf O O O O O O Hf Hf O Hf Hf Hf Hf O Hf O O Hf Hf Hf O O O O O O Hf Hf O O O O O O O Hf O O Hf O O O O O Hf O Hf O O O O O O O Hf O Hf O Hf Hf O O O Hf O Hf Hf O Sn O Sn O O O O O O Sn O O O O Zr Zr Sn Zr O O Zr O O", "tags": "111001111100101010001101100110101000101010111000011100101001101101110101111211211211111112111211211121221121112122111221211122121221121121112211111111111111111111111111", "positions_angstrom": [[7.331, 7.987, 17.984], [4.291, 4.486, 10.647], [3.808, 8.314, 11.717], [3.596, 3.694, 6.501], [5.059, 10.08, 8.321], [8.25, 6.379, 14.344], [5.248, 5.522, 14.1], [10.059, 9.957, 12.294], [7.841, 3.958, 12.959], [3.358, 7.532, 13.042], [6.963, 6.134, 8.088], [6.933, 4.547, 8.379], [10.421, 9.391, 10.756], [4.485, 0.013, 5.11], [9.21, 5.975, 13.057], [4.47, 0.942, 7.625], [0.881, 8.143, 18.172], [0.477, 1.61, 7.768], [4.698, 9.013, 7.173], [1.615, 8.083, 6.96], [5.234, 3.938, 13.717], [10.461, 5.861, 9.207], [4.222, 6.594, 6.454], [1.043, 1.95, 11.542], [10.195, 4.557, 11.389], [10.227, 4.294, 7.11], [6.672, 10.283, 8.487], [3.12, 9.461, 10.837], [8.852, 7.909, 14.612], [5.058, 1.201, 6.107], [7.806, 6.017, 11.088], [3.952, 9.093, 5.709], [10.052, 10.497, 9.62], [4.401, 7.62, 5.173], [2.312, 8.982, 5.75], [0.42, 6.954, 6.887], [4.229, 6.015, 12.767], [8.428, 6.353, 7.386], [4.33, 3.275, 9.536], [5.656, 6.439, 7.196], [1.539, 9.098, 10.578], [4.059, 3.789, 8.048], [2.603, 1.761, 11.269], [3.218, 2.122, 9.834], [7.237, 3.247, 9.291], [4.502, 2.638, 5.657], [7.608, 0.792, 7.588], [0.862, 3.185, 7.585], [8.03, 2.126, 8.46], [7.904, 7.567, 10.642], [4.724, 9.9, 16.636], [0.755, 4.787, 10.129], [9.959, 5.845, 7.626], [2.048, 3.235, 6.485], [9.469, 8.093, 10.462], [10.395, 0.1, 8.022], [7.031, 7.348, 9.249], [1.39, 3.783, 9.012], [3.802, 5.15, 5.852], [4.133, 9.7, 9.595], [3.117, 0.314, 11.735], [8.996, 0.065, 7.159], [3.27, 3.302, 16.137], [3.379, 4.582, 12.028], [0.916, 9.347, 7.761], [8.522, 4.715, 11.688], [5.8, 2.614, 9.721], [7.344, 8.563, 11.818], [6.688, 1.162, 6.272], [3.408, 2.843, 12.232], [2.917, 7.122, 7.369], [1.955, 5.109, 11.264], [3.598, 7.819, 21.276], [1.452, 3.27, 20.185], [0.91, 9.446, 15.626], [6.83, 10.46, 24.89], [9.098, 3.397, 15.755], [4.925, 7.472, 18.858], [8.759, 5.736, 23.249], [2.972, 6.874, 17.255], [10.228, 0.279, 17.822], [10.024, 3.696, 22.508], [1.731, 1.447, 14.38], [8.601, 0.377, 19.091], [2.774, 7.122, 19.411], [5.094, 1.443, 14.321], [1.3, 10.052, 18.995], [6.872, 2.815, 18.438], [0.3, 2.087, 21.518], [5.357, 5.536, 23.759], [6.324, 7.983, 21.121], [5.637, 1.816, 21.778], [4.22, 0.233, 20.944], [3.67, 9.127, 23.717], [5.098, 9.154, 20.114], [10.421, 5.634, 21.937], [7.696, 7.314, 22.543], [4.179, 2.657, 20.213], [0.378, 2.93, 16.701], [2.208, 1.076, 17.806], [6.742, 4.537, 24.733], [0.017, 5.78, 17.707], [0.462, 7.237, 23.013], [5.59, 9.578, 23.699], [5.788, 6.066, 20.131], [8.599, 5.346, 15.509], [7.503, 2.402, 22.8], [6.393, 5.667, 22.015], [9.776, 5.092, 20.04], [7.603, 0.976, 17.452], [2.081, 2.199, 22.634], [9.166, 7.302, 21.175], [2.834, 0.271, 22.462], [6.155, 7.606, 23.869], [6.464, 7.681, 16.667], [9.814, 7.037, 19.196], [4.443, 5.777, 15.472], [6.475, 10.492, 22.082], [4.715, 3.823, 22.736], [9.676, 2.027, 19.777], [3.603, 6.267, 24.261], [3.067, 3.879, 21.539], [7.251, 2.576, 15.431], [6.136, 0.666, 16.096], [8.638, 8.993, 23.16], [9.982, 0.528, 22.604], [10.355, 3.584, 13.936], [8.994, 2.123, 24.839], [3.101, 9.133, 19.12], [1.93, 5.362, 22.227], [4.55, 1.013, 23.286], [0.084, 3.875, 18.65], [1.028, 7.077, 20.42], [8.272, 0.652, 23.72], [9.642, 1.272, 15.001], [10.274, 8.995, 21.999], [8.396, 3.779, 23.934], [9.846, 9.46, 19.989], [1.471, 0.428, 20.753], [6.221, 4.397, 19.26], [2.553, 7.395, 23.017], [1.548, 9.326, 22.765], [3.396, 2.553, 14.354], [3.364, 2.632, 18.343], [5.173, 2.164, 17.518], [8.241, 9.564, 13.306], [7.597, 6.76, 19.015], [0.75, 0.901, 16.188], [8.63, 3.576, 17.732], [3.941, 8.111, 14.402], [1.81, 7.149, 12.966], [8.149, 3.578, 10.533], [6.64, 6.334, 13.997], [2.549, 4.466, 13.661], [6.727, 2.439, 13.528], [8.15, 1.166, 12.758], [8.914, 8.208, 17.523], [2.224, 4.354, 18.108], [6.914, 9.351, 18.851], [4.524, 7.969, 16.382], [2.439, 5.216, 16.298], [0.035, 7.811, 16.293], [0.708, 5.475, 13.27], [3.794, 5.432, 20.204], [6.983, 1.576, 19.989], [10.306, 1.72, 13.159], [0.884, 6.194, 15.248], [7.043, 10.068, 14.748]]}, "structure_after_r2SCAN": {"cell_angstrom": [10.5, 10.5, 30.0], "elements": "Si O O Si Si Si Si O O Si Si O Si O O O O O O Si O O Si O O O O Si O Si O Si O O O O O O Si O O O Si O Si O Si Si O Si O Si Si O O Si O O O O O O O Si O Si O O O O O O O O O O Hf O O O O O O Hf Hf O Hf Hf Hf Hf O Hf O O Hf Hf Hf O O O O O O Hf Hf O O O O O O O Hf O O Hf O O O O O Hf O Hf O O O O O O O Hf O Hf O Hf Hf O O O Hf O Hf Hf O Sn O Sn O O O O O O Sn O O O O Zr Zr Sn Zr O O Zr O O", "tags": "111001111100101010001101100110101000101010111000011100101001101101110101111211211211111112111211211121221121112122111221211122121221121121112211111111111111111111111111", "positions_angstrom": [[7.4, 7.516, 17.734], [4.285, 4.404, 10.587], [3.878, 8.312, 11.713], [3.596, 3.694, 6.501], [5.059, 10.08, 8.321], [8.274, 6.354, 14.219], [5.424, 5.4, 13.839], [10.026, 9.882, 12.226], [8.292, 3.594, 13.032], [3.438, 7.434, 12.987], [6.963, 6.134, 8.088], [6.933, 4.547, 8.379], [10.43, 9.331, 10.722], [4.485, 0.013, 5.11], [9.261, 5.872, 12.975], [4.47, 0.942, 7.625], [0.833, 7.735, 17.686], [0.477, 1.61, 7.768], [4.698, 9.013, 7.173], [1.615, 8.083, 6.96], [5.435, 3.827, 13.366], [10.445, 5.839, 9.214], [4.222, 6.594, 6.454], [0.979, 1.916, 11.533], [10.243, 4.396, 11.356], [10.227, 4.294, 7.11], [6.672, 10.283, 8.487], [3.122, 9.414, 10.83], [8.884, 7.893, 14.426], [5.058, 1.201, 6.107], [7.895, 5.902, 11.02], [3.952, 9.093, 5.709], [10.065, 10.467, 9.61], [4.401, 7.62, 5.173], [2.312, 8.982, 5.75], [0.42, 6.954, 6.887], [4.299, 5.934, 12.621], [8.428, 6.353, 7.386], [4.297, 3.185, 9.506], [5.656, 6.439, 7.196], [1.547, 9.02, 10.547], [4.059, 3.789, 8.048], [2.54, 1.71, 11.258], [3.162, 2.054, 9.808], [7.204, 3.23, 9.289], [4.502, 2.638, 5.657], [7.608, 0.792, 7.588], [0.862, 3.185, 7.585], [8.03, 2.126, 8.46], [7.933, 7.469, 10.607], [4.689, 9.309, 16.625], [0.768, 4.772, 10.115], [9.959, 5.845, 7.626], [2.048, 3.235, 6.485], [9.48, 8.03, 10.404], [10.395, 0.1, 8.022], [7.012, 7.304, 9.251], [1.39, 3.783, 9.012], [3.802, 5.15, 5.852], [4.131, 9.686, 9.583], [3.062, 0.267, 11.716], [8.996, 0.065, 7.159], [3.179, 3.216, 16.159], [3.385, 4.524, 11.96], [0.916, 9.347, 7.761], [8.602, 4.618, 11.719], [5.774, 2.541, 9.638], [7.313, 8.468, 11.716], [6.688, 1.162, 6.272], [3.366, 2.786, 12.184], [2.917, 7.122, 7.369], [1.981, 5.115, 11.193], [3.73, 7.186, 21.016], [1.662, 2.52, 19.939], [0.871, 9.468, 15.131], [7.006, 9.859, 24.62], [9.163, 3.502, 15.825], [5.024, 6.803, 18.587], [8.936, 5.136, 22.98], [2.944, 6.264, 17.085], [10.272, -0.151, 17.493], [10.2, 3.095, 22.238], [1.776, 1.482, 14.285], [8.634, -0.162, 18.762], [2.957, 6.281, 19.221], [5.089, 1.411, 14.384], [1.447, 9.504, 18.686], [6.848, 2.289, 18.028], [0.472, 1.445, 21.326], [5.534, 4.936, 23.489], [6.43, 7.358, 20.852], [5.829, 1.207, 21.494], [4.374, -0.372, 20.666], [3.847, 8.527, 23.448], [5.133, 8.493, 19.851], [10.571, 5.051, 21.694], [7.873, 6.714, 22.273], [4.342, 2.099, 19.987], [0.552, 2.722, 16.664], [2.248, 0.69, 17.605], [6.918, 3.937, 24.463], [-0.057, 5.046, 17.386], [0.638, 6.637, 22.744], [5.766, 8.978, 23.429], [6.01, 5.437, 19.841], [8.498, 5.366, 15.441], [7.68, 1.802, 22.53], [6.616, 5.014, 21.719], [9.912, 4.59, 19.815], [7.519, 0.408, 17.132], [2.258, 1.599, 22.364], [9.322, 6.752, 20.872], [3.01, -0.329, 22.192], [6.332, 7.006, 23.6], [6.561, 7.301, 16.403], [9.916, 6.555, 18.849], [4.831, 5.511, 15.285], [6.652, 9.891, 21.812], [4.892, 3.223, 22.466], [9.812, 1.418, 19.616], [3.78, 5.667, 23.991], [3.248, 3.25, 21.376], [7.295, 2.687, 15.561], [5.891, 0.134, 15.968], [8.815, 8.393, 22.891], [10.159, -0.073, 22.335], [10.631, 3.71, 14.14], [9.171, 1.523, 24.569], [3.142, 8.44, 18.852], [2.107, 4.762, 21.957], [4.727, 0.413, 23.016], [0.092, 3.16, 18.668], [1.136, 6.608, 20.016], [8.448, 0.052, 23.45], [9.636, 1.417, 14.912], [10.456, 8.42, 21.694], [8.572, 3.178, 23.664], [9.929, 8.939, 19.677], [1.597, -0.236, 20.498], [6.138, 3.954, 18.606], [2.73, 6.795, 22.747], [1.725, 8.726, 22.496], [3.408, 2.569, 14.336], [3.363, 2.29, 18.22], [5.052, 1.617, 17.27], [8.21, 9.544, 13.124], [7.753, 6.234, 18.687], [0.787, 0.768, 15.983], [8.72, 2.992, 17.713], [3.974, 7.866, 14.402], [1.874, 7.13, 12.86], [8.051, 3.505, 10.6], [6.774, 6.244, 13.597], [2.641, 4.46, 13.572], [6.805, 2.315, 13.675], [8.089, 1.08, 12.716], [8.935, 7.851, 17.274], [2.182, 4.139, 18.311], [6.965, 8.816, 18.668], [4.549, 7.326, 16.323], [1.79, 4.792, 16.437], [-0.06, 7.951, 15.894], [0.785, 5.491, 13.244], [4.071, 4.794, 20.109], [7.099, 1.13, 19.65], [10.16, 1.989, 13.086], [0.764, 6.242, 15.135], [6.845, 9.835, 14.457]]}, "run_times": ["melt and quench of 2 cells with the learned potential PET-MAD, 64 runs (168 atoms): 2,034 to 7,077 s each on 4 vCPUs (AMD EPYC, Intel Xeon).", "r²SCAN relaxation, 127 runs (168 atoms): 129 to 1,223 s each on 16 vCPUs (AMD EPYC, Intel Xeon).", "HSE06 single point, 4 runs (168 atoms): 592 to 696 s each on 16 vCPUs (AMD EPYC, Intel Xeon)."]}